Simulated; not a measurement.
{"formula": "AgTeS2O8", "space_group": "C2/m", "property": "magnetic ground state among collinear orders", "method": {"name": "r²SCAN+rVV10", "program": "dft", "known_error": "On insulators without a U in our tests, it told rightly whether a magnet has a net moment or is an antiferromagnet in 124 of 135, missed measured ordered moments by 0.4 μB on average, and gave an order to 9 of 22 that really have none. Its competing phases and elements may have used any of our builds. Put on one zero, their energies agreed within 0.13 meV per atom in nine of ten, but about one magnetic run in fifty ended in another state."}, "notes": ["The moments are spins alone, and a site's is that within a sphere whose radius is about 0.4 of its atom's shortest bond.", "The values with spin–orbit coupling rest on a further run, with no atom moved and the spins started along c. All the others leave it out.", "With spin–orbit coupling a gap in r²SCAN+rVV10 is usually too narrow, so it needn't be nearer the real one than the gap without."], "caution": "Some of these results are doubtful; see the notes after them.", "values": {"magnetic_order": "antiferromagnetic", "kind_of_order_is_decided_in_this_method": true, "net_moment_μB_per_formula_unit": 0.0, "site_moments_μB": {"Te": [0.25, -0.25]}, "with_spin_orbit": {"sizes_of_spin_moments_μB": {"Te": 0.24}}, "without_it_on_the_same_k_points": {"sizes_of_spin_moments_μB": {"Te": 0.25}}, "list_of_orders": [{"order": "the ground state's order (spins opposed in half of the Te–Te pairs at 4.97 Å and none at 7.63 Å)", "energy_meV_per_magnetic_atom": -7.9}, {"order": "spins opposed in half of the Te–Te pairs at 4.97 Å and all at 7.63 Å", "energy_meV_per_magnetic_atom": -7.9}, {"order": "spins opposed in all of the Te–Te pairs at 4.97 Å and none at 7.63 Å", "energy_meV_per_magnetic_atom": -5.3}, {"order": "spins opposed in all of the Te–Te pairs at 4.97 Å and all at 7.63 Å", "energy_meV_per_magnetic_atom": -5.3}, {"order": "parallel spins", "energy_meV_per_magnetic_atom": 0}]}, "structure": {"cell": {"a": 8.464, "b": 5.215, "c": 7.632, "beta": 100.72}, "sites": [["Ag", "2a", 0, 0, 0], ["Te", "2c", 0, 0, 0.5], ["S", "4i", 0.3903, 0, 0.2511], ["O", "4i", 0.2988, 0, 0.0719], ["O", "4i", 0.3021, 0, 0.3973], ["O", "8j", -0.0022, 0.2659, 0.7261]], "relaxed_in": "r²SCAN+rVV10", "starting_structure": "a calculated one from the Alexandria database"}, "ground_state": {"method": "r²SCAN+rVV10", "program": "dft", "energy_above_hull_meV_per_atom": 104}, "notes_on_the_results": {"notes": ["By their coarse meshes of k-points, the list's energies can be several meV off.", "The crystal's relaxation moved far from the starting structure.", "The crystal's strongest bonds, judged by their lengths, formed layers before its relaxation, and now form a three-dimensional network.", "Spins are opposed in half of the Te–Te pairs at 4.97 Å and in all at 5.21 Å. The spins form alternating (110) layers, 4.4 Å apart.", "This is the lowest state found from 11 collinear starts. The list's distances and energies, per Te, are from rougher runs with fewer k-points, on the structure relaxed from parallel spins. With the full k-points, and relaxed only where that promised a gain, this state lies 8.0 meV per Te below parallel spins. Relaxing this order promised next to no gain, so its structure is the one to which the parallel start relaxed. The list leaves out further states, from 0.0 up.", "Where a spin is spread over several atoms, as here, the gap in r²SCAN+rVV10 was typically about half of HSE06's in our tests."]}}